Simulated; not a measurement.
{"formula": "SrCuF4", "space_group": "I4_1/a", "property": "magnetic ground state among collinear orders", "method": {"name": "r²SCAN", "program": "dft", "known_error": "On insulators without a U in our tests, it told rightly whether a magnet has a net moment or is an antiferromagnet in 124 of 135, missed measured ordered moments by 0.4 μB on average, and gave an order to 9 of 22 that really have none. Its competing phases and elements may have used any of our builds. Put on one zero, their energies agreed within 0.13 meV per atom in nine of ten, but about one magnetic run in fifty ended in another state."}, "notes": ["The moments are spins alone, and a site's is that within a sphere whose radius is about 0.4 of its atom's shortest bond."], "caution": "Some of these results are doubtful; see the notes after them.", "values": {"magnetic_order": "antiferromagnetic", "kind_of_order_is_decided_in_this_method": true, "net_moment_μB_per_formula_unit": 0.0, "site_moments_μB": {"Cu": [0.77, -0.77], "F": [0.05, -0.05]}, "list_of_orders": [{"order": "the ground state's order (spins opposed in all of the Cu–Cu pairs at 3.90 Å and none at 5.65 Å)", "energy_meV_per_magnetic_atom": -0.7}, {"order": "spins opposed in 1/4 of the Cu–Cu pairs at 3.90 Å and half at 5.65 Å", "energy_meV_per_magnetic_atom": -0.5}, {"order": "spins opposed in half of the Cu–Cu pairs at 3.90 Å and none at 5.65 Å", "energy_meV_per_magnetic_atom": -0.4}, {"order": "spins opposed in half of the Cu–Cu pairs at 3.90 Å and all at 5.65 Å", "energy_meV_per_magnetic_atom": -0.3}, {"order": "parallel spins", "energy_meV_per_magnetic_atom": 0}]}, "structure": {"origin_choice": 2, "cell": {"a": 5.653, "c": 10.73}, "sites": [["Sr", "4a", 0, 0.25, 0.125], ["Cu", "4b", 0, 0.25, 0.625], ["F", "16f", 0.1334, 0.0395, 0.3224]], "relaxed_in": "r²SCAN", "starting_structure": "a calculated one from the Alexandria database"}, "ground_state": {"method": "r²SCAN", "program": "dft", "energy_above_hull_meV_per_atom": 74}, "notes_on_the_results": {"notes": ["By their coarse meshes of k-points, the list's energies can be several meV off.", "The lowest orders that were compared lie within 1 meV per magnetic atom of each other, so in this method the crystal would order only below about 10 K, if at all, unless other pairs of spins couple more strongly.", "The crystal lies 74 meV per atom above another structure of this formula, a measured one (COD 1534089) in space group I4/mcm.", "Spins are opposed in all of the Cu–Cu pairs at 3.90 Å. The spins form alternating (001) layers, 2.7 Å apart.", "This is the lowest state found from seven collinear starts. The list's distances and energies, per Cu, are from rougher runs with fewer k-points, on the structure relaxed from parallel spins. With the full k-points, and relaxed only where that promised a gain, this state lies 0.7 meV per Cu below parallel spins. Relaxing this order promised next to no gain, so its structure is the one to which the parallel start relaxed. The list leaves out further states, from −0.2 up.", "Without a U, the gap in r²SCAN of a compound with moments on an open d shell can be several times too narrow."]}}